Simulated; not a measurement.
{"material": "amorphous SiO₂/largely crystalline HfO₂ with an oxide layer of 50% Dy and 50% Mg", "family": "dipole layers between amorphous silica and largely crystalline hafnia", "design": {"dopant": "Mg", "codopant": "Dy", "share": 50}, "added_cations_1e14_per_cm2": {"Dy": 3.63, "Mg": 3.63}, "method": "Learned potentials made this structure. NEP89 quenched the two films, and PET-MAD relaxed them, and then, with every mass set to 25 u, melted the middle of the stack at 5000 K, held it at 3200 K for 4.5 ps, cooled it to 1400 K in 9 ps and then to 100 K, and relaxed it. r²SCAN in our DFT code at 500 eV (PAW, Γ point, dipole correction) then relaxed it for up to 12 steps, towards 0.12 eV/Å. Atoms tagged 0 stayed where the potentials put them, and those tagged 2 moved as one body. The undoped stacks' and crystalline oxides' values were calculated beforehand in our DFT code, with the same PAW files. A threshold shift is the vacuum step of a blank, which is the same stack with a layer of HfO₂, less this stack's. The learned potential is poor for open 4f shells, so it melted Y in place of Dy, and only the DFT relaxation tells the two apart. There Dy is trivalent, with its 4f electrons held in the core, so their levels are left out of the gap.", "check_against_measurements": "This method missed its check: for six elements, differences between mean shifts were 0.32 V off, where 0.25 was allowed and predicting no change gives 0.44. That supports a large change's direction, and not its size. The other quantities are unchecked. Measured with Dy alone, in other stacks: about −0.25 V from a 1 nm cap, of which an unknown share reached the interface (Van Elshocht et al., Journal of Vacuum Science and Technology B 27, 209, 2009).", "limits": "There is no silicon channel, gate metal or fixed charge, and the layer was put at the interface by hand. The potentials have no explicit long-range electrostatics. PET-MAD's energies favour large dipoles more than r²SCAN's do, so it probably exaggerates differences between layers. The slab's free faces can set its gap. The melt's height is fixed by an assumed volume for each oxide, which the added thickness mostly repeats.", "note": "This is one small glass. Its step scatters from glass to glass by 0.6 to 1.2 V, depending on the layer, so only the mean of many is a prediction. A state's shares are as our DFT code divides it among the atoms, and another division would give other shares.", "caution": "Some of these results are doubtful; see the notes after them.", "zero_of_the_shifts": "The blank only adds HfO₂ to HfO₂, which should shift nothing, yet its vacuum step lies 0.26 ± 0.05 V from that of the stack with no layer, for an unknown cause. So the zero of these shifts is unsure by about that much, and those from the blank were mostly more negative than the measured ones.", "threshold_shift_of_all_cells_V": {"mean": -0.388, "standard_error": 0.078, "cells": 128, "mean_from_the_stack_with_no_layer": -0.124}, "r2SCAN": {"vacuum_step_hafnia_less_silica_eV": -0.678, "slab_gap_eV": 3.789, "highest_filled_state_shares": {"O": 0.95, "Si": 0.04, "Hf": 0.0, "Dy": 0.0, "Mg": 0.01}, "lowest_empty_state_shares": {"O": 0.4, "Si": 0.01, "Hf": 0.55, "Dy": 0.02, "Mg": 0.02}, "threshold_shift_V": -1.017, "largest_force_left_eV_per_angstrom": 0.094, "dopants": {"Dy": {"effective_coordination_number": 4.88, "oxygen_bond_angstrom": 2.228, "share_of_its_oxygens_on_Si": 0.58, "share_of_its_oxygens_on_Hf": 0.53}, "Mg": {"effective_coordination_number": 4.12, "oxygen_bond_angstrom": 2.037, "share_of_its_oxygens_on_Si": 0.53, "share_of_its_oxygens_on_Hf": 0.59}}, "Si_O_Si_bridges": 39, "oxygens_on_one_Si": 18, "O_O_bonds": 0}, "structure_from_the_learned_potentials": {"cell_angstrom": [10.5, 10.5, 29.0], "elements": "O O O O O Si Si O O O O O O O Si O O Si O O O Si Si Si Si O O Si O O O Si O Si O O O O O O O Si O O O Si O Si O O Si Si O O Si O Si O O Si Si O O O Si O Si O O Si O Si O O O O Hf Hf O Hf Hf O O O O O O O O Hf O O Hf Hf O Hf O Hf Hf O O O Hf O Hf Hf O Hf O Hf O O O O Hf O Hf Hf O Hf O Hf O Hf O O O O O O O O O O O O O O O Hf Hf Hf O O O Dy O O Dy O Mg Dy Mg O O Mg Dy O O O Mg O", "tags": "000100001100000111100001011101001111100100100110101111101101001110011110211212212211111222212122211111211222112122121222111211122212112221212112111111111111111111", "positions_angstrom": [[8.595, 2.858, 5.364], [7.49, 2.323, 7.675], [4.572, 2.184, 7.959], [2.873, 6.487, 11.936], [8.938, 7.068, 8.616], [7.246, 3.088, 6.266], [4.482, 1.883, 6.37], [7.182, 4.684, 6.548], [0.645, 1.437, 14.319], [5.935, 0.03, 9.112], [0.291, 10.341, 8.029], [3.583, 8.041, 5.913], [9.866, 8.601, 6.323], [5.073, 6.066, 6.477], [10.054, 2.414, 5.967], [5.337, 4.414, 18.025], [5.7, 8.071, 18.002], [5.048, 1.404, 9.312], [8.056, 4.798, 17.739], [5.875, 2.416, 5.686], [7.478, 7.368, 6.514], [3.532, 6.531, 6.517], [8.811, 2.454, 8.597], [4.086, 6.423, 13.054], [6.568, 6.095, 7.051], [8.332, 3.463, 9.802], [3.67, 0.712, 9.944], [1.481, 4.888, 16.487], [2.935, 6.519, 8.037], [3.61, 4.92, 9.818], [10.207, 0.818, 5.629], [3.209, 9.513, 6.5], [0.727, 4.884, 12.498], [0.586, 8.981, 11.352], [0.478, 7.452, 11.829], [0.66, 4.762, 17.898], [9.05, 1.138, 9.5], [2.65, 5.409, 5.703], [6.499, 6.269, 8.672], [5.931, 2.322, 10.29], [4.184, 0.282, 6.125], [2.167, 3.931, 6.244], [1.148, 5.777, 9.957], [8.343, 9.506, 8.142], [10.048, 2.59, 7.577], [7.689, 6.925, 9.629], [3.103, 7.931, 17.908], [9.527, 10.202, 9.039], [7.952, 6.155, 10.989], [0.786, 3.398, 5.541], [1.3, 6.051, 11.584], [5.465, 0.482, 15.884], [9.864, 9.334, 10.349], [1.948, 9.276, 10.524], [6.924, 5.7, 12.182], [2.064, 4.099, 7.878], [3.238, 9.664, 9.671], [4.155, 7.685, 13.99], [1.741, 9.798, 5.905], [7.288, 2.93, 10.998], [8.673, 8.107, 7.347], [3.147, 9.31, 8.103], [7.508, 6.036, 13.607], [4.463, 8.629, 10.163], [5.943, 9.434, 10.326], [3.262, 2.797, 5.839], [2.335, 5.307, 8.949], [7.045, 8.318, 10.063], [8.948, 10.308, 14.343], [0.034, 10.45, 14.108], [0.491, 9.924, 12.649], [0.245, 10.005, 6.439], [3.871, 2.768, 23.569], [2.84, 2.981, 19.348], [0.356, 2.686, 20.044], [1.429, 2.767, 23.629], [1.767, 0.999, 19.697], [2.579, 4.516, 23.204], [9.079, 8.016, 21.615], [4.586, 2.51, 18.383], [10.49, 6.266, 22.105], [9.12, 9.772, 23.565], [2.811, 6.024, 19.466], [0.334, 6.189, 20.075], [5.418, 6.28, 16.176], [5.476, 9.646, 19.988], [6.489, 9.721, 15.504], [9.119, 2.771, 23.568], [6.678, 2.769, 23.622], [2.578, 1.016, 23.203], [6.359, 1.019, 21.804], [2.583, 9.555, 19.788], [7.825, 4.518, 23.196], [1.542, 4.412, 19.721], [1.429, 9.765, 23.628], [10.492, 2.768, 22.099], [9.081, 1.025, 21.611], [7.874, 2.841, 16.86], [9.23, 0.859, 18.964], [8.095, 2.601, 18.929], [0.754, 6.014, 15.543], [8.15, 9.62, 18.737], [2.578, 8.015, 23.205], [0.702, 1.11, 17.988], [0.264, 7.838, 16.11], [5.24, 6.269, 22.095], [6.354, 4.519, 21.805], [7.825, 8.018, 23.197], [6.072, 10.008, 11.78], [4.18, 9.542, 18.47], [3.831, 1.019, 21.617], [0.353, 7.708, 18.031], [6.678, 6.269, 23.62], [3.872, 9.771, 23.574], [7.014, 8.231, 19.596], [3.83, 8.023, 21.618], [1.704, 7.736, 19.535], [7.828, 1.019, 23.194], [1.107, 1.018, 21.813], [10.494, 9.766, 22.098], [5.514, 6.192, 19.908], [6.918, 4.568, 19.505], [5.984, 1.348, 17.214], [5.241, 2.768, 22.096], [7.958, 6.468, 19.556], [8.841, 7.764, 16.096], [5.426, 1.333, 14.54], [1.105, 4.519, 21.818], [1.431, 6.266, 23.636], [3.874, 6.269, 23.572], [8.791, 1.036, 16.943], [6.679, 9.769, 23.623], [3.027, 5.327, 16.78], [0.114, 10.142, 19.997], [9.076, 4.524, 21.612], [3.827, 4.522, 21.615], [9.12, 6.268, 23.576], [5.662, 2.919, 20.008], [1.107, 8.013, 21.816], [4.455, 6.331, 18.144], [5.24, 9.769, 22.099], [4.599, 4.379, 15.622], [3.763, 2.726, 16.462], [6.356, 8.02, 21.806], [5.426, 6.417, 11.965], [1.979, 1.388, 16.238], [7.993, 1.99, 12.097], [9.0, 3.804, 15.474], [7.045, 0.496, 13.321], [1.409, 3.515, 15.651], [4.491, 6.529, 10.194], [7.639, 5.756, 15.682], [8.254, 9.741, 16.286], [0.806, 9.606, 15.323], [4.092, 4.989, 13.823], [5.048, 8.225, 15.569], [10.475, 3.528, 13.97], [6.685, 4.157, 11.859], [4.157, 10.056, 16.319], [3.354, 0.866, 18.309], [9.574, 6.004, 18.561], [6.459, 3.765, 15.664]]}, "structure_after_r2SCAN": {"cell_angstrom": [10.5, 10.5, 29.0], "elements": "O O O O O Si Si O O O O O O O Si O O Si O O O Si Si Si Si O O Si O O O Si O Si O O O O O O O Si O O O Si O Si O O Si Si O O Si O Si O O Si Si O O O Si O Si O O Si O Si O O O O Hf Hf O Hf Hf O O O O O O O O Hf O O Hf Hf O Hf O Hf Hf O O O Hf O Hf Hf O Hf O Hf O O O O Hf O Hf Hf O Hf O Hf O Hf O O O O O O O O O O O O O O O Hf Hf Hf O O O Dy O O Dy O Mg Dy Mg O O Mg Dy O O O Mg O", "tags": "000100001100000111100001011101001111100100100110101111101101001110011110211212212211111222212122211111211222112122121222111211122212112221212112111111111111111111", "positions_angstrom": [[8.595, 2.858, 5.364], [7.49, 2.323, 7.675], [4.572, 2.184, 7.959], [2.922, 6.631, 11.815], [8.938, 7.068, 8.616], [7.246, 3.088, 6.266], [4.482, 1.883, 6.37], [7.182, 4.684, 6.548], [0.695, 1.601, 14.22], [5.959, 0.062, 9.118], [0.291, 10.341, 8.029], [3.583, 8.041, 5.913], [9.866, 8.601, 6.323], [5.073, 6.066, 6.477], [10.054, 2.414, 5.967], [5.36, 4.665, 17.901], [5.689, 8.326, 17.882], [5.067, 1.43, 9.319], [8.086, 5.043, 17.657], [5.875, 2.416, 5.686], [7.478, 7.368, 6.514], [3.532, 6.531, 6.517], [8.811, 2.454, 8.597], [4.121, 6.611, 12.956], [6.568, 6.095, 7.051], [8.345, 3.497, 9.776], [3.691, 0.738, 9.946], [1.513, 5.094, 16.391], [2.935, 6.519, 8.037], [3.601, 4.915, 9.822], [10.207, 0.818, 5.629], [3.209, 9.513, 6.5], [0.836, 4.967, 12.458], [0.612, 9.041, 11.343], [0.501, 7.522, 11.843], [0.672, 5.02, 17.79], [9.037, 1.138, 9.494], [2.65, 5.409, 5.703], [6.499, 6.269, 8.672], [5.944, 2.368, 10.281], [4.184, 0.282, 6.125], [2.167, 3.931, 6.244], [1.156, 5.855, 9.924], [8.343, 9.506, 8.142], [10.048, 2.59, 7.577], [7.687, 6.94, 9.618], [3.102, 8.18, 17.788], [9.527, 10.202, 9.039], [7.993, 6.175, 10.962], [0.786, 3.398, 5.541], [1.347, 6.15, 11.541], [5.517, 0.702, 15.796], [9.869, 9.351, 10.352], [1.958, 9.306, 10.49], [6.923, 5.779, 12.135], [2.064, 4.099, 7.878], [3.26, 9.694, 9.665], [4.186, 7.907, 13.843], [1.741, 9.798, 5.905], [7.293, 3.003, 10.983], [8.673, 8.107, 7.347], [3.147, 9.31, 8.103], [7.495, 6.197, 13.536], [4.485, 8.673, 10.158], [5.967, 9.462, 10.332], [3.262, 2.797, 5.839], [2.335, 5.307, 8.949], [7.049, 8.334, 10.039], [9.042, 10.41, 14.316], [0.118, 10.6, 14.055], [0.557, 10.026, 12.608], [0.245, 10.005, 6.439], [3.794, 3.049, 23.441], [2.828, 3.246, 19.222], [0.329, 2.954, 19.918], [1.352, 3.048, 23.501], [1.756, 1.274, 19.58], [2.502, 4.798, 23.076], [9.002, 8.297, 21.487], [4.582, 2.77, 18.269], [10.413, 6.547, 21.977], [9.042, 10.053, 23.437], [2.804, 6.281, 19.346], [0.318, 6.46, 19.956], [5.454, 6.524, 16.06], [5.446, 9.917, 19.866], [6.528, 9.911, 15.459], [9.042, 3.052, 23.44], [6.6, 3.05, 23.494], [2.5, 1.297, 23.075], [6.281, 1.3, 21.676], [2.561, 9.829, 19.648], [7.748, 4.799, 23.068], [1.537, 4.679, 19.622], [1.352, 10.046, 23.5], [10.415, 3.049, 21.971], [9.004, 1.306, 21.483], [7.903, 3.093, 16.753], [9.226, 1.12, 18.845], [8.08, 2.852, 18.828], [0.836, 6.248, 15.447], [8.134, 9.859, 18.601], [2.501, 8.296, 23.077], [0.723, 1.347, 17.864], [0.328, 8.053, 16.017], [5.163, 6.55, 21.967], [6.277, 4.8, 21.677], [7.748, 8.299, 23.069], [6.141, 10.042, 11.777], [4.169, 9.802, 18.341], [3.754, 1.3, 21.489], [0.374, 7.979, 17.929], [6.601, 6.55, 23.492], [3.794, 10.052, 23.446], [6.976, 8.482, 19.488], [3.752, 8.304, 21.49], [1.709, 7.996, 19.435], [7.751, 1.3, 23.066], [1.03, 1.299, 21.685], [10.416, 10.047, 21.97], [5.494, 6.469, 19.791], [6.925, 4.818, 19.4], [5.989, 1.562, 17.138], [5.164, 3.049, 21.968], [7.938, 6.737, 19.443], [8.906, 7.946, 16.03], [5.572, 1.532, 14.44], [1.028, 4.8, 21.69], [1.354, 6.547, 23.508], [3.797, 6.55, 23.444], [8.788, 1.279, 16.829], [6.602, 10.05, 23.495], [3.062, 5.514, 16.695], [0.077, 10.418, 19.881], [8.999, 4.805, 21.484], [3.75, 4.804, 21.487], [9.042, 6.549, 23.448], [5.647, 3.187, 19.895], [1.029, 8.294, 21.688], [4.456, 6.581, 18.03], [5.163, 10.05, 21.971], [4.652, 4.612, 15.534], [3.819, 2.942, 16.324], [6.279, 8.301, 21.678], [5.452, 6.522, 11.872], [2.053, 1.579, 16.138], [8.041, 2.091, 12.072], [9.042, 4.058, 15.39], [7.142, 0.571, 13.291], [1.427, 3.706, 15.576], [4.454, 6.564, 10.139], [7.68, 5.992, 15.61], [8.271, 9.913, 16.31], [0.944, 9.81, 15.265], [4.107, 5.198, 13.745], [5.062, 8.45, 15.44], [10.501, 3.66, 13.905], [6.673, 4.231, 11.834], [4.166, 10.318, 16.178], [3.35, 1.131, 18.189], [9.568, 6.301, 18.443], [6.504, 4.009, 15.575]]}, "notes_on_the_results": {"known_limit": "Where our DFT code holds a lanthanide's 4f shell in the core, it uses pslibrary's PAW files with an added f projector. That projector was set by agreement with VASP, so a repeat in VASP isn't wholly independent. "}, "run_times": ["melt and quench of 2 cells with the learned potential PET-MAD, 64 runs (162 atoms): 2,444 to 7,464 s each on 4 vCPUs (AMD EPYC, Intel Xeon).", "r²SCAN relaxation in our DFT code, 128 runs (162 atoms): 111 to 1,557 s each on 16 vCPUs (AMD EPYC, Intel Xeon).", "HSE06 single point in our DFT code, 4 runs (162 atoms): 434 to 1,188 s each on 16 vCPUs (AMD EPYC, Intel Xeon)."]}